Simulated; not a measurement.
{"formula": "La3Ga4Si2", "space_group": "C2/m", "property": "electric field gradients and quadrupole couplings", "method": {"name": "r²SCAN", "program": "dft", "known_error": "In our tests on 74 crystals, 83 quadrupole couplings of various elements lay typically 10% from the measured ones, and within 25% four times in five, though small ones can be far off."}, "notes": ["The gradients are for atoms at rest. Vzz is the tensor's principal value of largest size. A coupling is the size of eQVzz/h, for the isotope's tabulated quadrupole moment Q (Stone, IAEA, INDC(NDS)-0833, 2021). A site's number counts its element's sites in the structure's order."], "caution": "Some of these results are doubtful; see the notes after them.", "structure": {"cell": {"a": 11.555, "b": 4.207, "c": 8.548, "beta": 97.33}, "sites": [["La", "2a", 0, 0, 0], ["La", "4i", 0.3323, 0, 0.335], ["Ga", "4i", 0.0517, 0, 0.3839], ["Ga", "4i", 0.2762, 0, 0.9429], ["Si", "4i", 0.3873, 0, 0.7217]], "relaxed_in": "r²SCAN", "starting_structure": "a calculated one from the Alexandria database"}, "values": {"sites": {"La1": {"Vzz_1e21_V_per_m2": 4.37, "asymmetry": 0.87, "isotope": "139La", "quadrupole_coupling_size_MHz": 21.8, "highest_NQR_line_MHz": 4.29}, "La2": {"Vzz_1e21_V_per_m2": 4.7, "asymmetry": 0.32, "isotope": "139La", "quadrupole_coupling_size_MHz": 23.4, "highest_NQR_line_MHz": 4.96}, "Ga1": {"Vzz_1e21_V_per_m2": -2.01, "asymmetry": 0.84, "Vzz_axis": "at 88° to its shortest bond (to Si)", "isotope": "69Ga", "quadrupole_coupling_size_MHz": 8.32, "highest_NQR_line_MHz": 4.62}, "Ga2": {"Vzz_1e21_V_per_m2": 1.42, "asymmetry": 0.41, "Vzz_axis": "towards a neighbouring Si", "isotope": "69Ga", "quadrupole_coupling_size_MHz": 5.86, "highest_NQR_line_MHz": 3.01}, "Si": {"Vzz_1e21_V_per_m2": -2.11, "asymmetry": 0.23}}}, "ground_state": {"method": "r²SCAN", "program": "dft", "energy_above_hull_meV_per_atom": 0, "magnetic_order": "none"}, "notes_on_the_results": {"notes": ["By Löwdin's projections, Ga1's p orbital along the axis of Vzz holds 0.89 electrons, and the two across it 0.74 each on average; Ga2's p orbital along the axis of Vzz holds 0.73 electrons, and the two across it 0.82 each on average. These counts move charge from anions to cations, so they compare only between sites with like neighbours, and to about 0.03 electron. In our tests an imbalance of under 0.2 electron followed the gradient poorly.", "At La1, La2 and Si, a coarser mesh of k-points may change the gradient by up to a quarter, or by 0.04 × 10²¹ V/m² where it is small.", "Where the asymmetry is near 1, Vzz's sign and axis say little."]}, "run_times": {"this_property": ["r²SCAN single point with electric field gradients, 2 runs (9 atoms): 18 s (960 k-points) and 31 s (1,920 k-points) on 16 vCPUs (AMD EPYC).", "r²SCAN single point (9 atoms, 480 k-points): 13 s on 16 vCPUs (AMD EPYC).", "Together these used 17 vCPU-minutes."]}}